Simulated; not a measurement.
{"formula": "GaHf4S8", "space_group": "R-3m", "property": "optical response and colour of a metal", "method": {"name": "r²SCAN", "program": "dft", "known_error": "In our tests on 21 metals, its reflectance near 633 nm missed the measured one by 4 percentage points in the median, but by 19 to 28 in copper, TiN and AuAl₂, and in an earlier test by 38 in VN."}, "notes": ["The spectrum is that of independent particles, without local fields or spin–orbit coupling. The free electrons' damping isn't calculated, but taken as 0.1 eV. The transitions between bands are smeared by 0.1 eV, and their lifetimes, which would smooth peaks and dips, are left out.", "A reflectance is a flat surface's at normal incidence, and the colour is that of its mirror reflection in daylight. They and ε are means over polarisations. The film is free-standing and has that mean ε, and the sunlight is AM1.5G. The sphere is far smaller than the wavelength, and a value for a range is a mean over photon energy.", "The lowest plasmon is taken as the first energy at which ε₁ rises through zero with an ε₂ under 2, or under 5 if that zero is sharp. The strongest peak of energy loss can lie far higher."], "caution": "The crystal's structure or ground state is in some doubt; see the notes after the results.", "values": {"unscreened_plasma_energy_of_free_electrons_eV": 2.16, "least_unscreened_plasma_energy_over_polarisations_eV": 0.44, "polarisation_of_plasmon_and_onset": "across c", "lowest_plasmon_eV": 1.03, "interband_onset_eV": null, "width_of_clear_window_above_plasmon_eV": 1.27, "reflectance_percent": {"450 nm": 34, "550 nm": 26, "633 nm": 23, "650 nm": 23}, "permittivity_at_633_nm": {"ε1": 8.1, "ε2": 1.1}, "interband_ε2": {"0.5 eV": 2.7, "0.75 eV": 0.4, "1 eV": 0.1, "1.25 eV": 0.3, "1.5 eV": 0.55, "2 eV": 1.1, "3 eV": 14, "5 eV": 4.9}, "colour_CIELAB": {"L*": 58, "a*": 2, "b*": -12, "C*": 12}, "sunlight_absorbed_by_an_opaque_piece_percent": 72, "daylight_through_a_10_nm_film_percent": 72, "width_of_hyperbolic_range_eV": 0.68, "absorption_of_a_small_sphere_in_water_um2_per_um3": {"400 to 700 nm": 4.4, "700 to 1350 nm": 2.7}, "mean_interband_ε2_from_800_to_2500_nm": 0.52}, "structure": {"cell": {"a": 7.23, "c": 21.034}, "sites": [["Ga", "3a", 0, 0, 0], ["Hf", "3b", 0, 0, 0.5], ["Hf", "9d", 0.5, 0, 0.5], ["S", "6c", 0, 0, 0.2355], ["S", "18h", 0.1667, 0.8333, 0.5704]], "relaxed_in": "r²SCAN", "starting_structure": "a calculated one from the Alexandria database"}, "ground_state": {"method": "r²SCAN", "program": "dft", "energy_above_hull_meV_per_atom": 57, "magnetic_order": "none"}, "notes_on_the_results": {"notes": ["The free electrons' plasma energy is 2.16 eV (2.6 across c and 0.4 along c). The plasmon is given for light polarised across c, where the crystal conducts best. With the transitions between bands, the lowest plasmon lies at 1.03 eV, where that polarisation's ε₁ rises through zero and ε₂, with the free electrons' part, is 0.71. By axis, the lowest plasmons are: 1.03 eV across c and none under 8 eV (a zero at 7.21 eV is too damped) along c.", "Up to 8 eV, the mean ε₂ of the transitions between bands has local peaks of 14 at 3.0 eV and 8.9 at 6.2 eV. For light polarised across c, the ε₂ of the transitions between bands is already over 1 at 0.3 eV, the lowest energy that is looked at, so no onset is given. But it falls under 1 higher up. Counting only energies below 5 eV, it stays there longest from 0.65 eV, and that stretch ends at 2.29 eV. It stays under 1 from the plasmon up to 2.29 eV, which is a clear window of 1.27 eV.", "At 633 nm, depending on the polarisation, it reflects 23% across c and 25% along c, a contrast of 2 points.", "Between 0.5 and 5 eV, a small sphere of it in water absorbs with its most prominent peak at 0.88 eV, where its cross-section for each volume is 50 μm² per μm³ and ε is −3.3 + 1.2i for the polarisation that absorbs most. The sphere's plasmon needs ε₁ near −3.5 and a small ε₂.", "From 0.3 eV, the lowest energy that is looked at, to 0.98 eV the crystal is hyperbolic: ε₁ is negative for one polarisation and positive for another, and in both larger in size than ε₂. The loss matters least at 0.68 eV, where ε is −11 + 2.9i across c and 6.4 + 0.54i along c. Its upper end is set by the negative ε₁, and just beyond it ε is −0.70 + 0.79i across c.", "The remaining notes are on the crystal's structure and ground state.", "Learned potentials relaxed some other structures of this formula and put them higher, and DFT didn't calculate them, so one may still be lower.", "The ground state's Fermi level lies about 0.4 eV above a gap of about 0.5 eV, with 1 electron between them for every 13 atoms."]}, "run_times": {"this_property": ["r²SCAN single point with independent-particle optics (13 atoms, 200 k-points, 194 bands, k·p interpolation between the k-points): 2.4 min on 4 vCPUs (AMD EPYC)."]}}